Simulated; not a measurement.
{"material": "amorphous InGaZnO₄", "defect": "Al in place of Ga", "method": "These results are calculated by density functional theory, in the hybrid HSE06 unless a key names another functional. The film is modelled by 6 periodic cells, with no surface, which were chosen from 8 for a low energy and a wide gap. First the learned potential PET-MAD-S 1.6 quenched them from the melt at about 60 K/ps, with springs to keep hot anions from pairing. r²SCAN then aged each by keeping whichever of over 100 local disturbances lowered it, and r²SCAN+rVV10 relaxed it to zero stress. Plain r²SCAN then relaxed its atoms once more. Each site is a random Ga atom of a cell. The film only relaxes about the defect, and isn't melted or annealed with it, so an impurity that was there during growth may be bonded otherwise. Our plane-wave PAW DFT code relaxed each charge at fixed volume and spin, first in r²SCAN (500 eV) from distorted starts and from the neighbouring charges' structures, and then in HSE06 (450 eV) from the best of those, at the k-point (¼, ¼, ¼), with Γ too for the band edges. Spin–orbit coupling and zero-point motion are left out. Charged cells have Kumagai and Oba's correction, and vertical levels that of Gake et al., both in our own code, with the film's dielectric constants from perturbation theory in r²SCAN, at Γ in one to three of its cells.", "known_error": "In our tests, mostly on vacancies, H and main-group guests in oxides and nitrides, a site's thermodynamic level in HSE06 moved by 0.05 eV in VASP at the same structures (root mean square), by 0.2 in a cell four times as large, and by 0.2 with 60% more starts, which moved a mean of six sites by 0.1. Most hardly moved, and a few by 1 eV or more. Those starts moved HSE06's vertical levels by 0.4 eV, and formation energies in both HSE06 and r²SCAN by 0.2, apart from two sites in Si₃N₄. Where we compared them, HSE06's gaps of such cells lay from about 1.5 eV under measured ones (SiO₂ and AlN) to about 1 over (Nb₂O₅), so whether a level near an edge is in a real film's gap isn't settled.", "check_against_measurements": "In HSE06, eleven vertical levels in amorphous oxides were 0.9 eV from measured absorption, photoemission and detrapping energies (root mean square), which misses our bar of 0.6, though an absorption also has the attraction that these leave out. The error in a change was 1.2 eV, against 2.1 for predicting none. HSE06's thermodynamic levels in two silicate glasses failed against redox potentials in melts: under 80% of pairs were in order, and changes were worse than predicting none. A melt compensates each charge and these cells don't, and the errors follow the defect's charge, by about 1 eV for each unit.", "definitions": "A level is the Fermi level at which two relaxed charges are equal in energy, whatever barrier lies between them. A vertical level keeps the atoms of its first charge, and has no attraction between electron and hole. Each method's edges are its own highest filled and lowest empty levels of the same cell with nothing added. They can be tail states, and they and the film's own traps can lie on the miscoordinated atoms that a fast quench leaves. U is the level at which a charge gains an electron less that at which it loses one. It is given only at sites where every carrier is on or beside the defect, and the spin on the Al changes in both steps with no bond between anions made or broken, so its mean needn't be the difference of the mean levels. A carrier counts as spread if under about half of it lies in a sphere of 15 atoms' volume. So small a cell can't hold a shallow, hydrogen-like state. A state with no unpaired electron is spin-restricted. Each method has its own state of each charge, which is the lowest that it found, except that one with a spread carrier has to be 0.7 eV lower to count, and one with a carrier trapped elsewhere 0.5 eV. Charges that weren't tried can be lower, as the film itself can trap further carriers. A bond is any contact within 0.45 Å of the covalent radii's sum that no third atom bridges at over 80°. Formation energies have the Fermi level at the method's own valence edge, and exchange atoms with fcc Al and α-Ga. They leave out what the glass itself gained, where undoing the defect shows a gain. If the Al held all the change, its formal valence would be the charge plus 3. An atom's spin or share is that in its Voronoi cell.", "charges_tried": ["+1", "0", "−1"], "site": "5 of 6", "place_angstrom": [8.9, 9.95, 2.84], "bonds_of_the_Ga_that_was_there_in_r2scan": "O at 1.84, O at 1.84, O at 1.86, O at 1.91, O at 2.33 Å", "the_host_cells_atoms_by_number_of_bonds_in_r2scan": {"Ga": {"4": 8, "5": 6, "6": 1}, "In": {"5": 9, "6": 6}, "O": {"3": 26, "4": 33, "5": 1}, "Zn": {"4": 9, "5": 6}}, "structure_before_relaxing_made_from_the_r2scan_host": {"lattice_angstrom": [[10.6, -0.059, 0.395], [-0.066, 11.175, 0.141], [0.393, 0.138, 10.858]], "positions_angstrom": {"Ga1": [1.38, 1.58, 4.5], "Ga2": [7.53, 7.0, 7.79], "Ga3": [9.62, 3.79, 11.62], "Ga4": [6.83, 8.03, 1.94], "Ga5": [9.24, 5.79, 5.77], "Ga6": [1.79, 3.6, 10.09], "Ga7": [7.7, 9.01, 9.91], "Ga8": [10.63, 9.94, 10.48], "Ga9": [6.16, 10.02, 4.34], "Ga10": [10.18, 0.3, 7.82], "Ga11": [4.55, 5.73, 8.02], "Ga12": [0.6, 0.94, 1.08], "Ga13": [3.79, 7.86, 2.95], "Ga14": [2.96, 10.73, 3.1], "In15": [4.74, 8.88, 8.29], "In16": [4.04, 1.18, 6.01], "In17": [5.61, 6.95, 5.17], "In18": [6.97, 5.19, 2.85], "In19": [2.23, 6.42, 6.03], "In20": [8.05, 1.34, 9.71], "In21": [6.56, 4.03, 5.97], "In22": [4.73, 2.64, 8.94], "In23": [10.04, 5.07, 8.82], "In24": [2.7, 0.05, 8.93], "In25": [8.59, 1.82, 3.44], "In26": [10.65, 8.45, 7.77], "In27": [0.81, 7.82, 3.64], "In28": [9.82, 7.12, 0.9], "In29": [0.23, 4.5, 3.02], "O30": [0.6, 2.84, 11.37], "O31": [8.21, 6.08, 9.19], "O32": [2.21, 4.14, 2.46], "O33": [0.51, 6.43, 2.05], "O34": [2.48, 11.25, 4.87], "O35": [0.88, 3.6, 8.49], "O36": [1.32, 8.24, 10.39], "O37": [10.33, 5.34, 10.89], "O38": [8.12, 6.76, 2.06], "O39": [5.58, 7.15, 3.04], "O40": [2.74, 2.77, 5.14], "O41": [0.54, 1.57, 6.31], "O42": [2.83, 6.67, 3.99], "O43": [5.39, 4.55, 9.18], "O44": [3.86, 10.44, 7.25], "O45": [8.47, 1.33, 7.61], "O46": [1.84, 1.09, 2.49], "O47": [6.68, 8.7, 5.5], "O48": [3.15, 2.37, 10.46], "O49": [8.86, 3.96, 2.55], "O50": [7.97, 11.05, 4.67], "O51": [1.2, -0.35, -0.07], "O52": [6.78, 8.56, 8.34], "O53": [3.13, 1.77, 7.86], "O54": [9.65, 8.81, 4.06], "O55": [5.58, 0.54, 4.77], "O56": [8.51, 3.34, 10.25], "O57": [6.19, 5.92, 7.02], "O58": [2.16, 9.14, 2.52], "O59": [5.65, 2.38, 6.96], "O60": [4.06, 10.01, 10.06], "O61": [4.07, 7.58, 6.56], "O62": [4.29, 9.35, 4.07], "O63": [10.51, 2.56, 4.36], "O64": [3.48, 7.29, 1.2], "O65": [7.12, 10.67, 10.28], "O66": [7.86, 2.65, 5.19], "O67": [10.95, 5.73, 5.14], "O68": [5.98, 4.92, 0.96], "O69": [9.68, 0.44, 2.34], "O70": [9.35, 9.18, 1.2], "O71": [4.34, 11.2, 1.99], "O72": [1.4, 8.38, 5.66], "O73": [4.21, 7.08, 9.25], "O74": [0.95, 6.62, 7.83], "O75": [9.0, 7.33, 6.73], "O76": [7.11, 1.85, 1.99], "O77": [5.32, 4.84, 4.45], "O78": [6.61, 8.07, 11.09], "O79": [1.01, 10.21, 8.31], "O80": [9.51, 10.02, 7.08], "O81": [9.87, 11.61, 9.85], "O82": [7.02, 9.69, 2.68], "O83": [9.47, 8.56, 9.65], "O84": [2.6, 5.19, 10.42], "O85": [4.55, 2.83, 2.53], "O86": [6.02, 1.85, 10.33], "O87": [9.13, 4.42, 7.02], "O88": [7.72, 5.6, 4.8], "O89": [3.25, 4.88, 7.04], "Zn90": [2.38, 8.95, 0.52], "Zn91": [7.26, 0.97, 6.08], "Zn92": [7.14, 4.77, 10.0], "Zn93": [3.66, 4.05, 3.83], "Zn94": [3.07, 9.4, 5.75], "Zn95": [8.57, 9.28, 5.63], "Zn96": [1.99, 3.18, 6.99], "Zn97": [5.28, 6.62, 10.97], "Zn98": [5.12, -0.26, 0.12], "Zn99": [5.55, 1.21, 2.92], "Zn100": [2.28, 5.76, 1.36], "Zn101": [5.82, 2.95, 1.01], "Zn102": [2.97, 2.49, 1.53], "Zn103": [9.54, 2.65, 6.36], "Zn104": [2.14, 6.77, 9.43], "Al105": [8.9, 9.95, 2.84]}}, "gap_in_hse06_ev": 2.5, "gap_in_r2scan_ev": 1.34, "levels": [{"charges": "+1/0", "above_valence_edge_in_hse06_ev": 0.76, "below_conduction_edge_in_hse06_ev": 1.74, "above_valence_edge_in_r2scan_ev": 0.06, "notes_on_hse06": ["Here the spin changes on the atoms beside the Al, and hardly on the Al itself."]}, {"charges": "0/−1", "above_valence_edge_in_hse06_ev": null, "below_conduction_edge_in_hse06_ev": null, "notes_on_hse06": ["Here there is no value, as a carrier is spread over the cell at charge −1."]}], "vertical_levels": [{"from_charge": "+1", "to_charge": "0", "above_valence_edge_in_hse06_ev": 2.22, "below_conduction_edge_in_hse06_ev": 0.28}], "states_in_hse06": [{"charge": "+1", "unpaired_electrons": 1, "carriers": "on or beside the defect", "lowest_of_the_charges_tried_at_fermi_levels": "below 0.76 eV", "formation_energy_in_r2scan_ev": -3.07, "correction_included_in_hse06_ev": 0.09, "bonds_of_the_added_Al": "O at 1.75, O at 1.76, O at 1.76, O at 1.82 Å", "atoms_with_most_spin": [{"atom": "O50", "spin": 0.86, "from_the_added_atom_angstrom": 2.5, "bonds": "Zn at 2.07, Zn at 2.19, In at 2.42 Å"}], "other_minima": [{"uncorrected_energy_over_this_in_hse06_ev": 0.39, "unpaired_electrons": 1, "carriers": "some trapped elsewhere in the film"}], "unpaired_electrons_tried_in_either_method": [1], "starts": {"HSE06": 3, "r²SCAN": 13}, "largest_force_ev_per_angstrom": 0.023, "relaxed_positions_of_atoms_that_moved_over_0.15_angstrom": {"Ga9": [5.94, 9.83, 4.33], "In17": [5.31, 6.89, 5.15], "In25": [8.67, 1.96, 3.44], "In27": [0.65, 7.93, 3.63], "O42": [3.21, 6.52, 4.19], "O47": [6.58, 8.58, 5.48], "O50": [8.08, 11.15, 4.87], "O54": [9.56, 8.98, 4.04], "O55": [5.72, 0.41, 4.77], "O61": [3.95, 7.66, 6.65], "O71": [4.39, 11.05, 2.04], "O82": [7.09, 9.74, 2.8], "O88": [7.83, 5.49, 4.79], "Zn91": [7.23, 1.06, 6.23], "Zn95": [8.45, 9.15, 5.66]}}, {"charge": "0", "unpaired_electrons": 0, "lowest_of_the_charges_tried_at_fermi_levels": "above 0.76 eV", "formation_energy_in_r2scan_ev": -3.01, "bonds_of_the_added_Al": "O at 1.77, O at 1.77, O at 1.79, O at 1.83, O at 2.30 Å", "unpaired_electrons_tried_in_either_method": [0], "starts": {"HSE06": 2, "r²SCAN": 7}, "largest_force_ev_per_angstrom": 0.034}, {"charge": "−1", "unpaired_electrons": 1, "carriers": "some spread over the cell", "bonds_of_the_added_Al": "O at 1.76, O at 1.76, O at 1.77, O at 1.82 Å", "atoms_with_most_spin": [{"atom": "In18", "spin": 0.03, "from_the_added_atom_angstrom": 5.1, "bonds": "O at 2.09, O at 2.13, O at 2.15, O at 2.26, O at 2.34, O at 2.44 Å"}], "unpaired_electrons_tried_in_either_method": [1], "starts": {"HSE06": 2, "r²SCAN": 10}, "largest_force_ev_per_angstrom": 0.034}]}